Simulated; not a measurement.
{"formula": "Rb2K6Au2O", "space_group": "P-31m", "property": "plasma frequency and Fermi velocity", "method": {"name": "r²SCAN", "program": "The DFT code and BoltzTraP2 26.3.1", "known_error": "In our tests on 28 metals, its plasma frequencies missed the measured ones by 13% in the median and were mostly too high, most of all in the magnets Fe and FeSn, at 1.7 and 2.6 times the measured."}, "notes": ["BoltzTraP2 interpolated the bands from 886 irreducible k-points. The sums over the Fermi surface are at 300 K, without spin–orbit coupling. The plasma frequency is Drude's, unscreened. All electrons are taken to have one mean free path λ, which isn't calculated. Correlations that make electrons heavier are left out."], "values": {"plasma_frequency_eV": 2.0, "rms_fermi_velocity_1e5_m_per_s": 3.97, "resistivity_times_mean_free_path_1e-16_ohm_m2": 51.6, "lowest_plasma_frequency_eV": 1.24, "highest_plasma_frequency_eV": 2.28, "resistivity_times_mean_free_path_along_best_axis_1e-16_ohm_m2": 39.7, "resistivity_times_mean_free_path_along_worst_axis_1e-16_ohm_m2": 128}, "structure": {"cell": {"a": 8.411, "c": 8.383}, "sites": [["Rb", "2c", "1/3", "2/3", 0], ["K", "6k", 0.2629, 0, 0.3353], ["Au", "2d", "1/3", "2/3", 0.5], ["O", "1b", 0, 0, 0.5]], "relaxed_in": "r²SCAN", "starting_structure": "a calculated one from the Alexandria database"}, "ground_state": {"method": "r²SCAN", "program": "dft", "energy_above_hull_meV_per_atom": 58, "magnetic_order": "none"}, "notes_on_the_results": {"notes": ["The plasma frequency is 2.28 eV in the ab plane and 1.24 along c, with a root mean square of 2.00. On their own k-mesh, these sums have 0.45 states per eV and atom at the Fermi level.", "The resistivity times λ is 39.7 × 10⁻¹⁶ Ω m² in the ab plane and 128 along c, with a harmonic mean of 51.6.", "The remaining notes are on the crystal's structure and ground state.", "The crystal's relaxation began in space group C2/m with 11 atoms in the primitive cell, and ended within 0.03 Å of the higher symmetry of space group P-31m."]}, "run_times": {"this_property": ["r²SCAN single point with band energies, 7 runs (11 atoms, 90 k-points): from 9 s (bands at 129 k-points) to 60 s (bands at 330 k-points) on 16 vCPUs, summing to 3.4 min.", "BoltzTraP2, band interpolation and Boltzmann transport, 4 runs (11 atoms, 4 bands): from 2 s (48 irreducible k-points) to 5 s (886 irreducible k-points) on 4 vCPUs (AMD EPYC), summing to 11 s.", "Together these used 55 vCPU-minutes."]}}